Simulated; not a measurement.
{"formula": "YbI2", "space_group": "P-3m1", "property": "infrared spectrum", "method": {"name": "r²SCAN+rVV10, from the harmonic vibrations at Γ and the Born charges, with the response to a field in r²SCAN", "program": "dft", "known_error": "In our tests of r²SCAN on 200 measured infrared and Raman lines of 41 crystals, half of the frequencies were within 1.6% and nine in ten within 7%, soft ones worst, but no intensity was compared with a measurement."}, "notes": ["By symmetry, the optical modes are A1g + Eg, seen in Raman spectra alone; and A2u + Eu, seen in infrared spectra alone.", "Only a few kinds of bond are examined in naming a mode's motion, so it may also stretch others.", "The lines are at their harmonic, transverse frequencies. Stability away from Γ wasn't calculated. Intensities are areas, averaged over directions and for a mole of the formula as it's written. A relative one has the largest as 100, and is null where symmetry forbids the line. Brackets give the direction of the field that is absorbed. Only the main shares of the kinetic energy are given.", "The remaining notes are on the crystal's structure and ground state.", "r²SCAN binds trivalent Yb too weakly, by about 0.6 eV for each Yb atom beyond its usual error, and divalent YbCl₂ by 0.4, in our tests against measurement.", "r²SCAN puts ytterbium's filled 4f states too high, so the real gap may be much wider than r²SCAN's.", "The ground state's two gaps alone don't show whether spin–orbit coupling has inverted the bands.", "With spin–orbit coupling a gap in r²SCAN+rVV10 is usually too narrow, unless the bands are inverted, so it needn't be nearer the real one than the gap without."], "caution": "Some of these results are doubtful; see the notes after them.", "structure": {"cell": {"a": 4.402, "c": 6.983}, "sites": [["Yb", "1a", 0, 0, 0], ["I", "2d", "1/3", "2/3", 0.256]], "relaxed_in": "r²SCAN+rVV10", "starting_structure": "a calculated one from the Materials Project"}, "values": {"infrared_active_lines": 2, "strongest_line_cm-1": 98, "its_intensity_km_per_mol": 115, "total_intensity_km_per_mol": 135, "highest_polar_longitudinal_frequency_cm-1": 134, "lines": [{"frequency_cm-1": 78, "symmetry": "Eg", "relative_intensity": null, "raman_active": true, "kinetic_energy": "I 100%"}, {"frequency_cm-1": 98, "symmetry": "Eu (⊥ c)", "relative_intensity": 100, "raman_active": false, "kinetic_energy": "Yb 59%, I 41%", "motion": "stretches Yb–I"}, {"frequency_cm-1": 102, "symmetry": "A1g", "relative_intensity": null, "raman_active": true, "kinetic_energy": "I 100%"}, {"frequency_cm-1": 125, "symmetry": "A2u (∥ c)", "relative_intensity": 17, "raman_active": false, "kinetic_energy": "Yb 59%, I 41%", "motion": "stretches Yb–I"}]}, "ground_state": {"method": "r²SCAN+rVV10", "program": "dft", "energy_above_hull_meV_per_atom": 0, "magnetic_order": "none"}, "notes_on_the_results": {"notes": ["The Born charges, as means over directions and each element's atoms, are 2.13 for Yb and −1.06 for I. A line's dipole needn't follow from the mean Born charges, since their principal values run from 1.45 to 2.47 for Yb and from −1.23 to −0.72 for I.", "Spin–orbit coupling more than halves the gap in r²SCAN+rVV10, so these values, which leave it out, may be far off."]}, "run_times": {"this_property": ["r²SCAN+rVV10 finite-difference Γ-point phonons with their ground state (3 atoms, 240 k-points): 30 s on 16 vCPUs (AMD EPYC).", "r²SCAN DFPT permittivity and Born charges with their ground state (3 atoms, 240 k-points, 672-point k-mesh for the field's response in a reduced basis, 960-point k-mesh for the sum of the electric susceptibility): 6.0 min on 4 vCPUs (AMD EPYC).", "Together these used 32 vCPU-minutes."]}}